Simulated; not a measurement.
{"formula": "K3MoN3", "space_group": "Cmcm", "property": "relaxed structure and formation energy", "method": {"name": "r²SCAN", "program": "dft", "known_error": "On compounds other than oxides and halides in our tests, it missed measured formation enthalpies by 0.06 eV per atom and volumes by 1.6% on average. Its competing phases and elements may have used any of our builds. Put on one zero, their energies agreed within 0.13 meV per atom in nine of ten, but about one magnetic run in fifty ended in another state."}, "notes": ["A learned potential took the relaxation's first steps, and DFT finished it. No distortion of lower symmetry was looked for, except any that an order of spins or orbitals brings, so the crystal may be unstable against one.", "The hull is built from a list of measured and predicted phases of these elements, in the same method. Most of those were relaxed by a learned potential and then loosely by DFT, which in a few left the potential's cell as it was.", "In our tests the cohesive energies of 22 transition metals missed by 0.4 eV per atom on average, and a compound carries its elements' errors in proportion.", "A label such as K1 counts that element's sites, in the structure's order.", "The formation energy is relative to bcc K, bcc Mo and N₂ molecules.", "Our list of phases has no other structure of this formula, so none was compared.", "The gap in r²SCAN is typically 20 to 30% too narrow, by our tests."], "structure": {"cell": {"a": 12.079, "b": 7.074, "c": 6.46}, "sites": [["K", "4c", 0, 0.3587, 0.25], ["K", "8e", 0.2346, 0, 0], ["Mo", "4c", 0, 0.8473, 0.25], ["N", "4a", 0, 0, 0], ["N", "8g", 0.1228, 0.7014, 0.25]], "relaxed_in": "r²SCAN", "before_relaxation": {"source": "a guess, made by putting other elements into another crystal's structure, and relaxing or resizing it with learned potentials", "space_group": "Cmcm", "cell": {"a": 12.135, "b": 7.041, "c": 6.443}, "sites": [["K", "4c", 0, 0.3574, 0.25], ["K", "8e", 0.2345, 0, 0], ["Mo", "4c", 0, 0.8473, 0.25], ["N", "4a", 0, 0, 0], ["N", "8g", 0.1225, 0.701, 0.25]]}}, "values": {"formation_energy_eV_per_atom": -0.527, "energy_above_hull_meV_per_atom": 0, "cohesive_energy_eV_per_atom": 3.75, "band_gap_eV": 1.6, "gap_is_direct": false, "least_direct_gap_eV": 1.67, "density_g_per_cm3": 3.07, "volume_Å3_per_atom": 19.71, "magnetic_order": "none", "dimensions_of_bonding": 3, "is_polar": false, "nearest_neighbours_Å": {"Mo–N": 1.81, "K–N": 2.76}, "neighbours": {"K1": "8 N (2 at 2.84, 2 at 3.01 and 4 at 3.58 Å) and 4 Mo (1 at 3.46, 2 at 3.54 and 1 at 3.62 Å)", "K2": "5 N (2 at 2.76, 1 at 2.83 and 2 at 2.98 Å)", "Mo": "4 N (2 at 1.81 and 2 at 1.94 Å) [MoN₄ tetrahedron]", "N1": "2 Mo at 1.94 Å (180° apart) and 4 K (2 at 2.83 and 2 at 3.01 Å)", "N2": "1 Mo at 1.81 Å and 7 K (5 at 2.76 to 2.98 and 2 at 3.58 Å)"}, "shortest_distances_of_other_pairs_Å": {"K–K": 3.23, "K–Mo": 3.44, "Mo–Mo": 3.89}, "lowest_mixture_of_other_formulas": [{"formula": "K15Mo7N19", "space_group": "P-1", "share_of_atoms": 0.837, "formation_energy_eV_per_atom": -0.569, "structure_is_from": "the Materials Project"}, {"formula": "K", "share_of_atoms": 0.102}, {"formula": "KN2", "space_group": "C2/m", "share_of_atoms": 0.061, "formation_energy_eV_per_atom": -0.21, "structure_is_from": "Alexandria"}], "energy_above_that_mixture_meV_per_atom": -37}, "notes_on_the_results": {"notes": ["Through its 4 N, Mo shares corners with 2 Mo (Mo–N–Mo 180°). That count leaves out K.", "No moments survive from a start with parallel spins.", "The band gap is indirect, from a point near k = (0, 0.57, 0) to Γ. The least direct gap lies at Γ. Here k is in the reciprocal axes of the conventional cell."]}, "run_times": {"relaxation_and_ground_state": ["The learned potential PET-MAD, first guess at the structure, which DFT may not use (14 atoms): 13 s on 4 vCPUs (Intel Xeon).", "r²SCAN single point, 2 runs (14 atoms): 24 s (36 k-points, spin-polarised) and 28 s (126 k-points) on 4 vCPUs (Intel Xeon).", "r²SCAN relaxation (14 atoms, 36 k-points, 5 steps): 13 s on 4 vCPUs (Intel Xeon).", "r²SCAN single point with band energies (14 atoms, 36 k-points, bands at 57 k-points): 16 s on 16 vCPUs (Intel Xeon).", "r²SCAN single point with band energies (14 atoms, 36 k-points, bands at 34 k-points): 16 s on 4 vCPUs (Intel Xeon).", "Together these used 11 vCPU-minutes."]}}